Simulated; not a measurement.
{"material": "amorphous Ga₀.₈Al₀.₂O₀.₉₁N₀.₃₉ on 4H-SiC", "family": "amorphous insulators on GaN and silicon carbide", "design": {"channel": "4H-SiC", "host": "Ga", "guest": "Al", "share": 0.2, "nitrogen": 0.3}, "what": "band alignment of amorphous Ga₀.₈Al₀.₂O₀.₉₁N₀.₃₉ on 4H-SiC(0001)", "method": "The line-up is the mean of 10 stacks in r²SCAN, and the insulator's edges are the median of 6 vibrating cells in dielectric-dependent PBE0. All were quenched with the learned potential PET-MAD. The channel's edges are HSE06's, with spin–orbit coupling. The code is our DFT code, but for the channel's lattice and spin–orbit shift and the permittivity, which are VASP's. The interfaces are abrupt, with no interlayer. A stack has a gap if r²SCAN gives it over 0.3 eV at its one k-point. The others are averaged in, and the barriers are unsound if they are the majority. The optical permittivity is from r²SCAN in VASP.", "check_against_measurements": {"summary": "Barriers for holes were compared with 18 photoemission values from three groups, mostly of simple oxides on GaN. A change of insulator within one group's values was 0.63 eV off, against 1.03 eV for predicting no change, but among the metal oxides alone it was hardly better than predicting no change. Barriers for electrons failed the same check (1.6 eV off, no better than no change), and oxynitrides, the interface's own dipole and the other properties are unchecked.", "properties": {"barrier for holes": {"bar": "missed, with an error in a change of 0.63 eV, where 0.5 was allowed and predicting no change gives 1.03", "least_change_taken_as_resolved": "0.65 eV"}}, "failed": {"barrier for electrons": "an error in a change of 1.63 eV, against a bar of 0.50 and 1.60 for predicting no change"}}, "known_limit": "Against 12 measured cases on GaN and SiC, ten of this method's conduction edges were within about 0.8 eV, as often high as low. MgO's was about 3 eV too low, and that of an oxide of Al and Ti 1.5 eV too high. So a change in the barrier for electrons between insulators was no better than predicting none.", "caveats": ["By our own rule, a cell is partly crystallised if its cations' strongest Bragg peak is over half a perfect crystal's. Glassy ones have 0.15 to 0.4 of it, and some lie between.", "The hybrid's gaps of these glasses can miss those of real films by about 2 eV either way. Silica's is 9.9 eV against a measured 8.9 (Afanas'ev and Stesmans, 2000), and MgO's barriers on GaN are 2.3 eV for holes and 0.1 for electrons, against a measured 1.2 and 2.8 (Supardan and colleagues, 2019)."], "percent_of_stacks_with_a_gap": 90.0, "channel_gap_ev": 3.137, "values": {"electron_barrier_ev": -0.72, "hole_barrier_ev": 1.491, "insulator_gap_ev": 3.908, "density_g_cm3": 4.68, "optical_permittivity": 3.834}, "standard_errors_of_sampling": {"electron_barrier_ev": 0.102, "hole_barrier_ev": 0.106, "insulator_gap_ev": 0.05, "density_g_cm3": 0.043, "optical_permittivity": 0.04}, "partly_crystallised_but_counted_with_the_rest": {"stacks": "0 of 10", "cells_of_the_glass": "0 of 6"}, "definitions": "The barrier for holes is the channel's valence edge less the insulator's, and that for electrons is the insulator's conduction edge less the channel's. By our own rule, the glass's valence edge passes over one filled level for every 20 anions, which in oxides usually puts it 0.2 to 0.7 eV under the highest, and with nitrogen can put it further. Its conduction edge passes over up to as many empty levels that are spread over fewer than ten atoms.", "run_times": ["r²SCAN and HSE06 on the channel's crystal in our DFT code (8 atoms): 8 s on 16 vCPUs (Intel Xeon).", "melt, quench and vibrations of the glass with PET-MAD, 6 runs (129 atoms): 1,604 to 1,886 s each on 4 vCPUs (Intel Xeon).", "r²SCAN relaxation of the glass in our DFT code, 6 runs (129 atoms): 150 to 509 s each on 16 vCPUs (Intel Xeon).", "levels of the glass in our DFT code, once with HSE06 and twice with dielectric-dependent PBE0, 6 runs (129 atoms): 658 to 970 s each on 16 vCPUs (Intel Xeon).", "melt and quench of the insulator on the channel with PET-MAD, 10 runs (305 atoms): 667 to 1,533 s each on 16 vCPUs (AMD EPYC, Intel Xeon).", "r²SCAN relaxation of the stack in our DFT code, 10 runs (401 atoms): 176 to 958 s each on 16 vCPUs (Intel Xeon)."]}